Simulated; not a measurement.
{"material": "rock-salt MgO with 2 Cd for Mg in 16 formula units, with its cations in a quasi-random order, stress-free", "wanted": "its permittivity, soft modes and gap, as a capacitor's dielectric", "series": ["rock-salt MgO with 2 M for Mg in 16 formula units, with its cations in a quasi-random order, stress-free: M changes", "rock-salt MgO with n times 1 Cd for Mg, with its cations in a quasi-random order, stress-free: the share changes"], "method": "Plane-wave PAW DFT in VASP 6.6.1 (a patched build, r10), at 0 K and without spin, in a neutral periodic cell, Mg₁₄Cd₂O₁₆. It has a cutoff of 600 eV, mostly the GW potentials, a correction for Pulay stress, and 16 k-points, moved a quarter of a step off Γ. Its cations' order is the one in that cell whose pair correlations are nearest to a random alloy's. The learned potential PET-MAD searched for distortions from 34 shaken starts, and PBEsol relaxed its lowest minimum. Each functional relaxed the atoms and the lattice itself, and went on downhill wherever a vibration at Γ was unstable, alone or with a strain, whose stiffness was taken from the learned potential. So only distortions with this cell's period were tried. Force constants are by central differences: along all 93 directions in PBEsol, and along the soft and polar ones (5 in r²SCAN+rVV10 and 5 in the LDA) in the others, with PBEsol's between the rest. Optical permittivities and Born charges are by perturbation theory, which VASP doesn't have for meta-GGAs. So each permittivity that is labelled r²SCAN+rVV10 has that functional's structure and forces, but PBEsol's optical part and Born charges on that structure. For fields of 1 MV/cm, the atoms are relaxed at fixed strain under the field's forces on their zero-field Born charges, with the symmetry that the field leaves. Gaps are on a finer mesh through Γ. A hybrid's is for the r²SCAN+rVV10 structure, as PBEsol's gap there plus the hybrid's change from it on a coarse mesh. The dielectric-dependent hybrid is PBE0 with its share of exact exchange set to 1 over PBEsol's mean optical permittivity there.", "definitions": "Permittivities are relative and at fixed strain, for one domain with classical ions at 0 K, and have no part from moving walls, hopping defects or carriers. a, b and c are the conventional axes of the ideal rock-salt structure, as this cell deforms them. Where it shears them, values along a, b and c are along the three perpendicular directions that lie nearest to them. A mean is a third of the trace. A numerical range is for every force constant being 0.1 eV/Å² stiffer or softer, and a permittivity is given as over a value where a direction that carries a dipole is too flat to resolve. The permittivity between two fields is the change in electric displacement over the change in field, each applied to the relaxed cell. An axis's soft mode is the lowest transverse vibration that gives at least a tenth of the ions' permittivity along it, or else the one that gives most. Where several give about a tenth, a slight change in the forces can change which that is. A negative frequency is an imaginary one. A polar distortion is one that allows a polarisation which the ions on their ideal sites wouldn't, and may be only a dopant's off-centring. Shifts are from the nearest ideal sites, less the anions' mean shift. Their polarisation has no part from the electrons, and includes that of the atoms that move around a dopant or vacancy, which isn't ferroelectricity. Space groups hold within 0.012 Å, and coordinations are Hoppe's effective ones. A cell's framework is the bonds of the cations on Mg's sites, up to 1.3 times each one's mean length. The cell counts as its phase while it keeps most of the ideal framework's bonds, gains few others, and keeps roughly its shape, so it may be tilted, distorted, or rebuilt around a dopant.", "known_errors": ["Against measurements, where the first method is judged by marks that were set beforehand. In these checks alone, a cell with any polar distortion counts as having a 1/ε of 0, since none of the measured crystals is ferroelectric.", "1/ε of rock-salt oxides at room temperature, in r²SCAN+rVV10, PBEsol and the LDA: 4 values are off by a mean 20%, 32% and 29%, or with signs −18%, −32% and −27% (mark 20%). That passes.", "1/ε between undoped oxides or their axes, in r²SCAN+rVV10, PBEsol and the LDA: 20 changes are off by 23%, 24% and 26% of their mean size (mark 50%); the sign is right in 20, 20 and 20 of 20 (mark 80%). That passes. Scored again afterwards, with each polar cell's own permittivity: 20 changes are off by 24%, 26% and 26% of their mean size; the sign is right in 20, 19 and 20 of 20.", "1/ε with doping or alloying, in rutile, perovskites and MgO, where Al in rutile has only a sign, in r²SCAN+rVV10, PBEsol and the LDA: 7 changes are off by 132%, 122% and 136% of their mean size (mark 50%); the sign is right in 8, 5 and 7 of 10 (mark 80%). That misses. Scored again afterwards, with each polar cell's own permittivity: 7 changes are off by 62%, 72% and 63% of their mean size; the sign is right in 8, 6 and 7 of 10.", "The permittivity in a field has no check against measurements for such oxides.", "Undoped oxides' soft modes at room temperature, in r²SCAN+rVV10, PBEsol and the LDA: 11 values are off by a mean 17%, 27% and 15%, or with signs −14%, −27% and −9% (mark 15%). That misses.", "Undoped oxides' lattice constants at room temperature, in r²SCAN+rVV10, PBEsol and the LDA: 12 values are off by a mean 0.2%, 0.3% and 1.2%, or with signs −0.2%, −0.3% and −1.2% (mark 0.5%). That passes.", "Undoped oxides' optical permittivity, which for the first method is PBEsol's on its structure, in r²SCAN+rVV10, PBEsol and the LDA: 7 values are off by a mean 15%, 16% and 15%, or with signs 15%, 16% and 15% (mark 10%). That misses.", "Undoped oxides' gaps, mostly optical ones, in HSE06, the dielectric-dependent hybrid, r²SCAN+rVV10, PBEsol and the LDA: 18 values are off by a mean 8%, 6%, 29%, 42% and 40%, or with signs −2.6%, 3.0%, −29%, −42% and −40% (mark 10%); 11 changes are off by 38%, 20%, 38%, 48% and 43% of their mean size (mark 50%); the sign is right in 10, 11, 10, 9 and 10 of 11 (mark 80%). That passes.", "Measured films of about Mg₁₃Be₃O₁₆ have a permittivity of 18 (Lee and others), nearly twice MgO's, which this method misses: r²SCAN+rVV10 gives about 9.6, against MgO's 9.5.", "A finer k-mesh moved a soft mode's force constant by up to 0.1 eV/Å² in rutile, anatase and SrTiO₃, which is about 3% of a permittivity of 100, and 30% of one of 1,000. Equivalent axes can differ by as much. Four cases were repeated whole on finer meshes, which moved their gaps by under 1%.", "In the first 63 repeats in Quantum ESPRESSO, with other potentials, PBEsol's 1/ε differed by a median 3%. Soft crystals differed more: KTaO₃'s permittivity was about 330 here and 2,500 there, and BaO's 109 and 75.", "A doped cell is one arrangement, and not an average over them. So the arrangement, and the cell's shape, can decide the sign of a change, and of a trend with the share.", "The learned potential slightly favours polar forms. Of the first 135 cells that were searched again from another seed, two ended lower, by 1 and 4 meV per formula unit. "], "static_permittivity_along_a_b_c": {"r²SCAN+rVV10": [11.8, 11.6, 11.6], "PBEsol": [12.5, 12.4, 12.4], "LDA": [11.7, 11.5, 11.5]}, "mean_static_permittivity": {"r²SCAN+rVV10": 11.7, "PBEsol": 12.4, "LDA": 11.6}, "optical_permittivity_along_a_b_c": {"PBEsol on the r²SCAN+rVV10 structure": [3.49, 3.49, 3.49], "PBEsol": [3.51, 3.51, 3.51], "LDA": [3.43, 3.43, 3.43]}, "along a (the most polarisable axis in PBEsol)": {"static_permittivity's_numerical_range": {"r²SCAN+rVV10": [11.7, 11.9], "PBEsol": [12.4, 12.7], "LDA": [11.6, 11.8]}, "permittivity_between_fields_of_±1_MV_per_cm": {"r²SCAN+rVV10": 11.8, "PBEsol": 12.6, "LDA": 11.7}, "polarisation_gained_in_each_field_uC_per_cm2": {"r²SCAN+rVV10": [0.96, 0.96], "PBEsol": [1.02, 1.02], "LDA": [0.95, 0.95]}, "energy_stored_in_each_field_J_per_cm3": {"r²SCAN+rVV10": [0.48, 0.48], "PBEsol": [0.51, 0.51], "LDA": [0.47, 0.47]}}, "soft_mode_along_a_b_c_per_cm": {"r²SCAN+rVV10": [303, 314, 314], "PBEsol": [290, 299, 299], "LDA": [302, 313, 313]}, "its_share_of_the_ions'_permittivity": {"r²SCAN+rVV10": [0.18, 0.2, 0.2], "PBEsol": [0.18, 0.19, 0.19], "LDA": [0.24, 0.18, 0.18]}, "the_cell's_lowest_and_highest_optical_vibration_per_cm": {"PBEsol": [135, 597]}, "gap_eV": {"r²SCAN+rVV10": 4.17, "PBEsol": 3.3, "LDA": 3.57, "HSE06": 5.15, "dielectric-dependent hybrid": 6.26}, "dielectric-dependent_hybrid's_share_of_exact_exchange": 0.287, "space_group": {"r²SCAN+rVV10": "Fmmm", "PBEsol": "Fmmm", "LDA": "Fmmm"}, "a_b_c_A": {"r²SCAN+rVV10": [4.269, 4.268, 4.268], "PBEsol": [4.288, 4.288, 4.288], "LDA": [4.239, 4.239, 4.239]}, "angles_deg": {"r²SCAN+rVV10": [89.8, 90.0, 90.0], "PBEsol": [89.8, 90.0, 90.0], "LDA": [89.8, 90.0, 90.0]}, "volume_per_formula_unit_A3": {"r²SCAN+rVV10": 19.44, "PBEsol": 19.71, "LDA": 19.04}, "mean_polar_shift_of_Mg_along_a_b_c_A": {"r²SCAN+rVV10": [0.0, 0.0, 0.0], "PBEsol": [0.0, 0.0, 0.0], "LDA": [0.0, 0.0, 0.0]}, "what_explains_them_in_r²SCAN+rVV10": {"by_element": {"Cd": {"mean_bond_A": 2.248, "shortest_bond_A": 2.236, "coordination": 6.0, "largest_shift_A": 0.01, "mean_PBEsol_born_charge_along_a_b_c_e": [2.12, 2.15, 2.15]}, "Mg": {"mean_bond_A": 2.114, "shortest_bond_A": 2.012, "coordination": 5.9, "largest_shift_A": 0.05, "mean_PBEsol_born_charge_along_a_b_c_e": [2.02, 2.02, 2.02]}, "O": {"largest_shift_A": 0.17, "mean_PBEsol_born_charge_along_a_b_c_e": [-2.03, -2.03, -2.03]}}, "framework's_bonds": {"ideal": 96, "lost": 0, "new": 0}, "valence_edge": {"over_the_mean_potential_at_the_oxygen_cores_eV": 121.66, "elements'_shares": {"O": 0.84, "Cd": 0.13}}, "conduction_edge": {"over_the_mean_potential_at_the_oxygen_cores_eV": 125.83, "elements'_shares": {"O": 0.48, "Cd": 0.26, "Mg": 0.25}}}, "changes": {"from": "rock-salt MgO, stress-free", "1000 over the mean static permittivity": {"r²SCAN+rVV10": -20.0, "PBEsol": -18.7, "LDA": -19.8, "methods_agree_on_the_sign": "yes"}, "the permittivity between fields of ±1 MV/cm along the most polarisable axis": {"r²SCAN+rVV10": 2.33, "PBEsol": 2.5, "LDA": 2.3, "methods_agree_on_the_sign": "yes"}, "the gap, in eV": {"r²SCAN+rVV10": -1.58, "PBEsol": -1.35, "LDA": -1.47, "HSE06": -1.51, "dielectric-dependent hybrid": -1.85, "methods_agree_on_the_sign": "yes"}}, "a_further_search": "A search three times as long as the first, from another seed, ended no more than 0.5 meV per formula unit lower in PBEsol.", "r²SCAN+rVV10_structure": {"cell_A": [[4.269, 4.276, 4.276], [4.269, 4.261, -4.261], [-4.269, 4.261, -4.261]], "fractional_positions": {"Cd": "0.2500 0.9996 0.7496; 0.2500 0.2504 0.0004", "Mg": "0.9955 0.2522 0.2478; 0.9952 0.9974 0.0026; 0.9955 0.7522 0.7478; 0.9952 0.5074 0.4926; 0.5048 0.2526 0.7474; 0.2500 0.5020 0.2520; 0.2500 0.7480 0.4980; 0.5045 0.9978 0.5022; 0.7539 0.9980 0.2519; 0.7461 0.2520 0.4981; 0.7461 0.5019 0.7480; 0.5048 0.7426 0.2574; 0.5045 0.4978 0.0022; 0.7539 0.7481 0.0020", "O": "0.9871 0.0005 0.4876; 0.9712 0.2644 0.7356; 0.9871 0.5124 0.9995; 0.5288 0.9856 0.0144; 0.2500 0.9870 0.2630; 0.4994 0.5003 0.4997; 0.0006 0.7497 0.2503; 0.2500 0.5130 0.7370; 0.2500 0.2630 0.4870; 0.5129 0.2495 0.2624; 0.7500 0.9999 0.7499; 0.5129 0.7376 0.7505; 0.2500 0.7370 0.0130; 0.7500 0.4999 0.2499; 0.7500 0.2501 0.0001; 0.7500 0.7501 0.5001"}}, "run_times": ["a search with the learned potential PET-MAD, 2 runs (32 atoms): 56 to 72 s each on 16 vCPUs (AMD EPYC, Intel Xeon).", "PBEsol relaxation in VASP, 3 runs (32 atoms): 90 to 101 s each on 32 vCPUs (AMD EPYC, Intel Xeon).", "PBEsol forces on displaced atoms in VASP, 3 runs (32 atoms): 420 to 547 s each on 32 vCPUs (AMD EPYC).", "r²SCAN+rVV10 relaxation in VASP (32 atoms): 587 s on 32 vCPUs (AMD EPYC).", "PBEsol permittivity and Born charges by perturbation theory in VASP, 2 runs (32 atoms): 452 to 493 s each on 32 vCPUs (Intel Xeon).", "r²SCAN+rVV10 forces on displaced atoms in VASP, 3 runs (32 atoms): 207 to 868 s each on 32 vCPUs (AMD EPYC).", "r²SCAN+rVV10 relaxation under constant forces in VASP (32 atoms): 530 s on 32 vCPUs (Intel Xeon).", "r²SCAN+rVV10 levels on a fine mesh in VASP (32 atoms): 193 s on 32 vCPUs (Intel Xeon).", "PBEsol relaxation under constant forces in VASP (32 atoms): 111 s on 32 vCPUs (AMD EPYC).", "PBEsol levels on a fine mesh in VASP, 2 runs (32 atoms): 127 to 154 s each on 32 vCPUs (AMD EPYC).", "LDA relaxation in VASP (32 atoms): 110 s on 32 vCPUs (AMD EPYC).", "LDA forces on displaced atoms in VASP (32 atoms): 273 s on 32 vCPUs (Intel Xeon).", "LDA permittivity and Born charges by perturbation theory in VASP (32 atoms): 489 s on 32 vCPUs (AMD EPYC).", "LDA relaxation under constant forces in VASP (32 atoms): 104 s on 32 vCPUs (AMD EPYC).", "LDA levels on a fine mesh in VASP (32 atoms): 127 s on 32 vCPUs (AMD EPYC).", "HSE06 single point in VASP (32 atoms): 900 s on 32 vCPUs (AMD EPYC).", "dielectric-dependent hybrid single point in VASP (32 atoms): 563 s on 32 vCPUs (Intel Xeon)."]}